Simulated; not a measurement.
{"formula": "RbNaTaCl6", "space_group": "P-31c", "property": "relaxed structure and formation energy", "method": {"name": "r²SCAN+rVV10", "program": "dft"}, "notes": ["A learned potential took the relaxation's first steps, and DFT finished it. No distortion of lower symmetry was looked for, except any that an order of spins or orbitals brings, so the crystal may be unstable against one.", "The values with spin–orbit coupling rest on a further run, with no atom moved and the spins started along c. All the others leave it out.", "The hull is built from a list of measured and predicted phases of these elements, in the same method. Most of those were relaxed by a learned potential and then loosely by DFT, which in a few left the potential's cell as it was.", "In our tests the cohesive energies of 22 transition metals missed by 0.4 eV per atom on average, and a compound carries its elements' errors in proportion.", "The formation energy is relative to bcc Rb, bcc Na, bcc Ta and Cl₂ molecules.", "Our list of phases has no other structure of this formula, so none was compared.", "Without a U, the gap in r²SCAN+rVV10 of a compound with moments on an open d shell can be several times too narrow.", "The magnetic orders were compared without spin–orbit coupling, which is strong on Ta, and can change which is lowest.", "r²SCAN+rVV10 can choose the wrong magnetic order, or give one to a crystal that really has none."], "caution": "Some of these results are doubtful; see the notes after them.", "structure": {"cell": {"a": 6.816, "c": 13.714}, "sites": [["Rb", "2b", 0, 0, 0], ["Na", "2c", "1/3", "2/3", 0.25], ["Ta", "2d", "2/3", "1/3", 0.25], ["Cl", "12i", 0.038, 0.3873, 0.647]], "relaxed_in": "r²SCAN+rVV10", "before_relaxation": {"source": "a calculated one from the Alexandria database", "space_group": "P-31c", "cell": {"a": 7.011, "c": 14.036}, "sites": [["Rb", "2b", 0, 0, 0], ["Na", "2c", "1/3", "2/3", 0.25], ["Ta", "2d", "2/3", "1/3", 0.25], ["Cl", "12i", 0.044, 0.392, 0.6497]]}}, "values": {"formation_energy_eV_per_atom": -1.86, "energy_above_hull_meV_per_atom": 86, "cohesive_energy_eV_per_atom": 3.88, "band_gap_eV": 0.4, "gap_is_direct": false, "least_direct_gap_eV": 0.42, "density_g_per_cm3": 3.02, "volume_Å3_per_atom": 30.66, "magnetic_order": "ferromagnetic", "kind_of_order_is_decided_in_this_method": false, "net_moment_μB_per_formula_unit": 1.0, "formation_energy_with_spin_orbit_eV_per_atom": -1.861, "band_gap_with_spin_orbit_eV": 0.38, "dimensions_of_bonding": 3, "is_polar": false, "nearest_neighbours_Å": {"Ta–Cl": 2.42, "Na–Cl": 2.76, "Rb–Cl": 3.23}, "neighbours": {"Rb": "6 Cl at 3.23 Å [RbCl₆ octahedron, angles 85 to 95°]", "Na": "6 Cl at 2.76 Å [NaCl₆ octahedron, angles 75 to 96°]", "Ta": "6 Cl at 2.42 Å [TaCl₆ octahedron, angles 88 to 94°]", "Cl": "1 Ta at 2.42 Å, 1 Na at 2.76 Å and 1 Rb at 3.23 Å"}, "shortest_distances_of_other_pairs_Å": {"Na–Ta": 3.94}, "lowest_mixture_of_other_formulas": [{"formula": "RbTaCl6", "space_group": "C2/c", "share_of_atoms": 0.494, "formation_energy_eV_per_atom": -1.893, "structure_is_from": "the Materials Project"}, {"formula": "NaCl", "space_group": "Fm-3m", "share_of_atoms": 0.222, "formation_energy_eV_per_atom": -2.147, "structure_is_from": "the Materials Project"}, {"formula": "Rb2Ta3Cl9", "space_group": "C2/m", "share_of_atoms": 0.173, "formation_energy_eV_per_atom": -1.812, "structure_is_by_analogy": true}, {"formula": "Rb2TaCl6", "space_group": "I4/mmm", "share_of_atoms": 0.111, "formation_energy_eV_per_atom": -1.995, "structure_is_by_analogy": true}], "energy_above_that_mixture_meV_per_atom": 86}, "notes_on_the_results": {"notes": ["Another state ties with parallel spins, which are shown by convention.", "Through its 6 Cl, Na shares edges with 3 Ta. Through its 6 Cl, Ta shares edges with 3 Na. That count leaves out Rb.", "The magnetic order is undecided, since the lowest states are too close to rank with confidence.", "A distortion to a lower symmetry strains the crystal by up to 0.6% and shifts atoms by up to 0.04 Å, which is averaged out in the structure that is given. Before that averaging, Ta has 6 Cl (2 at 2.40, 2 at 2.42 and 2 at 2.43 Å).", "The band gap is indirect, from M to Γ. Both edges of the gap belong to the majority spin. The least direct gap within one spin lies at M."], "on_the_method": {"known_error": "On compounds with a large volume per atom in our tests, it missed measured formation enthalpies by 0.06 eV per atom and volumes by 1.7% on average. Its competing phases and elements may have used any of our builds. Put on one zero, their energies agreed within 0.13 meV per atom in nine of ten, but about one magnetic run in fifty ended in another state."}}, "run_times": {"relaxation_and_ground_state": ["The learned potential PET-MAD, first guess at the structure, which DFT may not use (18 atoms): 15 s on 4 vCPUs (AMD EPYC).", "r²SCAN+rVV10 single point, 7 runs (spin-polarised): from 18 s (18 atoms, 96 k-points, light settings) to 62 s (18 atoms, 256 k-points) on 16 vCPUs (Intel Xeon), summing to 3.5 min.", "r²SCAN+rVV10 single point (18 atoms, 32 k-points, spin-polarised, light settings): 41 s on 4 vCPUs (Intel Xeon).", "r²SCAN+rVV10 relaxation (18 atoms, 75 k-points, spin-polarised, 8 steps): 3.5 min on 16 vCPUs (Intel Xeon).", "r²SCAN+rVV10 single point (18 atoms, 48 k-points, light settings): 12 s on 4 vCPUs (Intel Xeon).", "r²SCAN+rVV10 single point, 17 runs (spin-polarised): from 8 s (18 atoms, 32 k-points, light settings) to 78 s (36 atoms, 48 k-points, light settings) on 16 vCPUs (Intel Xeon), summing to 7.7 min.", "r²SCAN+rVV10 relaxation, 2 runs (spin-polarised): 43 s (18 atoms, 45 k-points, 8 steps) and 5.8 min (36 atoms, 20 k-points, 20 steps) on 16 vCPUs (Intel Xeon).", "r²SCAN+rVV10 single point with band energies, 3 runs (18 atoms, spin-polarised): from 13 s (24 k-points, bands at 11 k-points) to 44 s (75 k-points, bands at 74 k-points) on 16 vCPUs (Intel Xeon), summing to 80 s.", "r²SCAN+rVV10+SOC single point with band energies (18 atoms, 24 k-points, bands at 11 k-points): 27 s on 16 vCPUs (Intel Xeon).", "Together these used 6.2 vCPU-hours."]}}